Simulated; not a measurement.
{"formula": "MnS5F", "space_group": "P1", "property": "one free layer's structure and bands, and the energy to peel it off the crystal", "method": {"name": "r²SCAN+rVV10", "program": "dft", "known_error": "Layers with moments or a Hubbard U are all but untested against measurement, and in our tests of r²SCAN+rVV10 on others its exfoliation energies lay within the wide scatter of measurements for three crystals and 35% under the one measurement for a fourth, and of gapless layers only graphene has been compared, whose work function it put 0.3 eV too low."}, "notes": ["The layer is polar, so its work functions are for its lower face and then its upper one, by the heights in its structure.", "The layer's values leave out spin–orbit coupling.", "The free layer keeps the order of spins that it has within the crystal, and no other was tried.", "r²SCAN can give a metal moments that the real one lacks, so the layer's may be false, and so may the bands that it has with them.", "The shortest contact between the crystal's layers is S–S.", "The layer was relaxed with about 14 Å of vacuum between its images, keeping its symmetry, and wasn't tested for distortions or unstable vibrations. Its cell is converged to about 0.3% by its stress, with any steps made between relaxations in fixed cells.", "The space group and the ground state are the bulk crystal's, as are the sizes of the errors in the later notes, though their warnings about the method hold for the layer too.", "The remaining notes are on the crystal's structure and ground state.", "r²SCAN+rVV10 can give a metal moments that are too large, or that the real one lacks, and can choose the wrong order."], "caution": "Some of these results are doubtful; see the notes after them.", "structure": {"free_layer": {"layer_group_in_its_standard_setting": "p1", "cell": {"a": 4.86, "b": 8.071, "gamma": 104.65}, "columns": ["element", "x", "y", "height_Å", "moment_within_its_sphere_μB"], "atoms": [["Mn", 0.0394, 0.991, -0.948, 3.96], ["Mn", 0.5394, 0.491, -0.948, -3.96], ["S", 0.2393, 0.5594, -2.652, 0.06], ["S", 0.7393, 0.0594, -2.652, -0.06], ["S", 0.3448, 0.9098, -2.57, -0.06], ["S", 0.8448, 0.4098, -2.57, 0.06], ["S", 0.2902, 0.8453, 1.318, 0.0], ["S", 0.7902, 0.3453, 1.318, 0.0], ["S", 0.3964, 0.6112, 1.444, 0.0], ["S", 0.8964, 0.1112, 1.444, 0.0], ["S", 0.0752, 0.4812, 2.652, 0.0], ["S", 0.5752, 0.9812, 2.652, 0.0], ["F", 0.3029, 0.2389, -0.513, 0.0], ["F", 0.8029, 0.7389, -0.513, 0.0]], "relaxed_in": "r²SCAN+rVV10"}, "bulk_crystal": {"cell": {"a": 4.156, "b": 4.78, "c": 8.074, "alpha": 102.12, "beta": 99.29, "gamma": 108.88}, "sites": [["Mn", "1a", 0, 0, 0], ["S", "1a", 0.0452, 0.269, 0.7762], ["S", "1a", 0.2343, 0.7375, 0.4661], ["S", "1a", 0.4198, 0.4878, 0.2956], ["S", "1a", 0.733, 0.5112, 0.7752], ["S", "1a", 0.8823, 0.8275, 0.2986], ["F", "1a", 0.5202, 0.0222, 0.0397]], "relaxed_in": "r²SCAN+rVV10", "starting_structure": "a calculated one from the Alexandria database"}}, "values": {"exfoliation_energy_meV_per_Å2": 26.8, "exfoliation_energy_meV_per_atom": 72, "layer_band_gap_eV": 0.0, "layer_band_overlap_eV": 0.11, "layer_work_function_eV": [5.91, 3.87], "layer_step_in_vacuum_level_eV": 2.04, "layer_magnetic_order": "antiferromagnetic", "layer_thickness_between_outermost_nuclei_Å": 5.3, "layer_strain_when_freed_percent": {"least": -0.8, "greatest": 1.8}, "layer_spacing_in_the_crystal_Å": 7.65, "shortest_contact_between_layers_Å": 3.55}, "ground_state": {"method": "r²SCAN+rVV10", "program": "dft", "energy_above_hull_meV_per_atom": 227, "magnetic_order": "antiferromagnetic"}, "notes_on_the_results": {"notes": ["The layer's bands overlap only slightly, and the method makes gaps too narrow, so the real layer may have one.", "The cell given is the layer's magnetic one, with 2 times the area of its chemical cell.", "The remaining notes are on the crystal's structure and ground state.", "The crystal's relaxation moved far from the starting structure.", "The crystal's structure is within 0.1 Å of space group C2.", "The ground state's bands, in r²SCAN+rVV10, touch or overlap only slightly, and that functional can close a real gap."]}, "run_times": {"this_property": ["r²SCAN+rVV10 single point, 5 runs (14 atoms, spin-polarised): from 27 s (84 k-points, cell with vacuum) to 88 s (756 k-points) on 16 vCPUs (AMD EPYC), summing to 4.9 min.", "r²SCAN+rVV10 relaxation in a fixed cell, 5 runs (14 atoms, 84 k-points, spin-polarised, cell with vacuum): from 48 s (6 steps) to 99 s (10 steps) on 16 vCPUs (AMD EPYC), summing to 6.0 min.", "r²SCAN+rVV10 single point with band energies, 3 runs (14 atoms, 84 k-points, spin-polarised, cell with vacuum): from 45 s (bands at 30 k-points) to 1.7 min (bands at 191 k-points) on 16 vCPUs (AMD EPYC), summing to 3.5 min.", "Together these used 3.8 vCPU-hours."]}}